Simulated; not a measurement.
{"material": "amorphous SiO₂/largely crystalline HfO₂ with an oxide layer of 50% Dy and 50% Ra", "family": "dipole layers between amorphous silica and largely crystalline hafnia", "design": {"dopant": "Dy", "codopant": "Ra", "share": 50}, "added_cations_1e14_per_cm2": {"Dy": 3.63, "Ra": 3.63}, "method": "Learned potentials made this structure. NEP89 quenched the two films, and PET-MAD relaxed them, and then, with every mass set to 25 u, melted the middle of the stack at 5000 K, held it at 3200 K for 4.5 ps, cooled it to 1400 K in 9 ps and then to 100 K, and relaxed it. r²SCAN in our DFT code at 500 eV (PAW, Γ point, dipole correction) then relaxed it for up to 12 steps, towards 0.12 eV/Å. Atoms tagged 0 stayed where the potentials put them, and those tagged 2 moved as one body. The undoped stacks' and crystalline oxides' values were calculated beforehand in our DFT code, with the same PAW files. A threshold shift is the vacuum step of a blank, which is the same stack with a layer of HfO₂, less this stack's. The learned potential is poor for open 4f shells, so it melted Y in place of Dy, and only the DFT relaxation tells the two apart. There Dy is trivalent, with its 4f electrons held in the core, so their levels are left out of the gap.", "check_against_measurements": "This method missed its check: for six elements, differences between mean shifts were 0.32 V off, where 0.25 was allowed and predicting no change gives 0.44. That supports a large change's direction, and not its size. The other quantities are unchecked. Measured with Dy alone, in other stacks: about −0.25 V from a 1 nm cap, of which an unknown share reached the interface (Van Elshocht et al., Journal of Vacuum Science and Technology B 27, 209, 2009). No measured shift was compared for Ra.", "limits": "There is no silicon channel, gate metal or fixed charge, and the layer was put at the interface by hand. The potentials have no explicit long-range electrostatics. PET-MAD's energies favour large dipoles more than r²SCAN's do, so it probably exaggerates differences between layers. The slab's free faces can set its gap. The melt's height is fixed by an assumed volume for each oxide, which the added thickness mostly repeats.", "note": "This is one small glass. Its step scatters from glass to glass by 0.6 to 1.2 V, depending on the layer, so only the mean of many is a prediction. A state's shares are as our DFT code divides it among the atoms, and another division would give other shares.", "caution": "Some of these results are doubtful; see the notes after them.", "zero_of_the_shifts": "The blank only adds HfO₂ to HfO₂, which should shift nothing, yet its vacuum step lies 0.26 ± 0.05 V from that of the stack with no layer, for an unknown cause. So the zero of these shifts is unsure by about that much, and those from the blank were mostly more negative than the measured ones.", "threshold_shift_of_all_cells_V": {"mean": -0.805, "standard_error": 0.084, "cells": 126, "mean_from_the_stack_with_no_layer": -0.534}, "r2SCAN": {"vacuum_step_hafnia_less_silica_eV": -0.754, "slab_gap_eV": 4.018, "highest_filled_state_shares": {"O": 0.93, "Si": 0.0, "Hf": 0.06, "Dy": 0.0, "Ra": 0.01}, "lowest_empty_state_shares": {"O": 0.59, "Si": 0.07, "Hf": 0.17, "Dy": 0.12, "Ra": 0.05}, "threshold_shift_V": -1.632, "largest_force_left_eV_per_angstrom": 0.141, "dopants": {"Dy": {"effective_coordination_number": 4.57, "oxygen_bond_angstrom": 2.235, "share_of_its_oxygens_on_Si": 0.69, "share_of_its_oxygens_on_Hf": 0.25}, "Ra": {"effective_coordination_number": 5.88, "oxygen_bond_angstrom": 2.787, "share_of_its_oxygens_on_Si": 0.19, "share_of_its_oxygens_on_Hf": 0.76}}, "Si_O_Si_bridges": 44, "oxygens_on_one_Si": 8, "O_O_bonds": 0}, "structure_from_the_learned_potentials": {"cell_angstrom": [10.5, 10.5, 30.0], "elements": "O Si Si Si O O O Si O O O Si Si O Si O Si Si Si O Si O O Si O O O Si Si O O O O O Si O O Si O O Si O O O O Si O O Si O O O O Si O Si O O O Si Si O O Si O O O O O O O O Hf O O Hf O O O O Hf O O Hf Hf O Hf O O O Hf O Hf O O O O O Hf O Hf O O O Hf O O Hf O O Hf Hf O O Hf O O O O Hf Hf O O O O Hf O Hf O O Hf O O O Hf O O O Hf O Hf O O Hf Dy O O O Ra O Dy Ra O O O O Ra Dy Dy O O Ra", "tags": "111000111110010001101110010110011100010110000011001010110000011100100001212122111212211222111112212121112212111121222211221111222212112222221121111111111111111111", "positions_angstrom": [[10.084, 6.486, 11.948], [4.381, 4.172, 11.611], [6.657, 7.051, 9.39], [1.159, 3.825, 6.189], [6.919, 7.622, 6.204], [6.469, 1.469, 6.426], [10.33, 4.325, 10.198], [10.067, 4.861, 11.731], [10.022, 1.097, 13.168], [7.912, 0.721, 11.397], [4.167, 9.575, 11.291], [8.874, 3.632, 6.514], [10.361, 4.846, 8.69], [9.493, 9.161, 12.187], [3.841, 4.795, 5.993], [1.033, 4.197, 7.776], [7.846, 0.888, 7.103], [7.198, 1.328, 10.066], [4.07, 0.275, 10.114], [4.77, 3.497, 5.594], [7.324, 4.385, 10.878], [10.367, 0.749, 10.674], [5.113, 7.257, 13.183], [8.081, 8.376, 7.088], [1.217, 0.791, 8.426], [4.015, 2.927, 12.571], [1.856, 8.238, 7.606], [6.333, 8.046, 12.403], [0.728, 10.314, 9.66], [8.982, 2.022, 6.808], [10.392, 9.069, 9.058], [5.949, 4.489, 11.732], [6.137, 7.738, 10.776], [9.971, 7.622, 14.333], [2.26, 1.358, 7.323], [3.602, 4.779, 7.592], [3.718, 9.927, 8.816], [9.398, 0.272, 11.948], [2.317, 4.683, 5.4], [7.365, 2.939, 10.128], [3.592, 6.764, 13.224], [7.567, 8.204, 8.648], [1.594, 2.268, 6.174], [10.159, 4.002, 5.563], [4.715, 6.122, 5.671], [6.066, 3.047, 6.477], [3.536, 5.347, 12.384], [5.594, 0.937, 10.263], [0.318, 7.854, 8.082], [0.245, 6.421, 8.855], [1.671, 9.487, 10.726], [8.157, 9.908, 6.547], [2.57, 7.861, 12.608], [4.162, 3.597, 8.534], [0.566, 4.024, 12.652], [9.339, 7.654, 12.844], [7.372, 3.883, 5.952], [3.384, 2.216, 8.135], [7.768, 0.681, 8.689], [3.17, 9.232, 7.44], [5.41, 7.195, 6.681], [3.981, 4.014, 10.069], [7.389, 5.654, 9.862], [2.678, 9.347, 11.973], [5.585, 6.609, 8.196], [2.811, 0.039, 6.546], [3.051, 1.299, 10.77], [9.612, 7.793, 6.961], [8.996, 4.578, 7.837], [4.389, 8.449, 6.749], [5.712, 3.369, 8.049], [7.738, 7.344, 12.854], [4.268, 10.495, 24.171], [5.25, 8.908, 17.051], [5.74, 10.496, 22.786], [3.047, 0.168, 20.514], [2.975, 8.753, 24.543], [8.26, 6.994, 22.592], [7.252, 0.049, 18.83], [6.927, 3.182, 18.844], [0.458, 1.675, 18.906], [8.263, 3.495, 22.593], [9.905, 10.246, 18.828], [4.268, 3.496, 24.174], [6.852, 5.248, 23.078], [1.941, 2.599, 14.562], [0.741, 5.212, 18.747], [5.735, 6.997, 22.784], [0.169, 1.745, 24.594], [0.168, 8.747, 24.596], [5.987, 2.318, 16.048], [0.822, 8.63, 17.067], [8.253, 3.4, 20.368], [9.535, 1.728, 20.393], [0.623, 5.32, 16.765], [3.014, 10.497, 22.585], [5.416, 8.744, 24.599], [2.096, 8.744, 20.789], [9.52, 3.495, 24.174], [3.008, 6.312, 14.676], [1.601, 5.25, 23.072], [1.732, 1.739, 20.946], [9.744, 8.745, 20.761], [7.799, 1.813, 15.681], [1.605, 1.748, 23.071], [0.484, 6.999, 22.781], [4.809, 7.502, 19.701], [6.855, 1.746, 23.079], [4.751, 10.207, 19.664], [9.727, 3.951, 19.128], [5.997, 8.822, 18.804], [8.395, 7.16, 20.428], [5.74, 3.497, 22.787], [7.535, 5.29, 20.824], [1.604, 8.748, 23.07], [0.489, 10.498, 22.78], [0.166, 5.247, 24.597], [5.413, 5.247, 24.6], [0.052, 1.635, 17.025], [2.922, 3.504, 20.492], [9.518, 6.996, 24.174], [8.266, 10.49, 22.593], [1.682, 5.211, 20.892], [4.168, 4.986, 20.089], [4.244, 1.992, 20.472], [8.574, 10.409, 20.452], [3.012, 3.498, 22.59], [9.522, 10.494, 24.173], [8.226, 5.248, 24.547], [8.229, 1.748, 24.548], [0.663, 8.62, 19.153], [2.972, 5.252, 24.543], [7.149, 8.789, 20.915], [5.331, 4.132, 15.706], [6.853, 8.746, 23.077], [3.008, 7.006, 22.588], [0.487, 3.498, 22.781], [2.976, 1.749, 24.542], [4.265, 6.998, 24.172], [5.416, 1.746, 24.6], [3.202, 6.78, 20.45], [2.096, 6.897, 18.792], [8.226, 8.746, 24.55], [5.841, 1.501, 19.348], [1.553, 1.963, 12.524], [2.68, 10.459, 13.159], [4.821, 1.452, 14.765], [7.086, 1.679, 20.991], [3.168, 10.39, 16.407], [1.845, 3.377, 18.786], [4.964, 0.712, 12.791], [8.905, 10.038, 16.254], [7.461, 7.404, 18.658], [10.064, 6.8, 19.264], [1.924, 0.124, 18.856], [4.919, 1.689, 17.574], [9.919, 3.343, 15.251], [1.064, 7.06, 15.668], [3.5, 3.956, 14.527], [8.502, 4.416, 11.988], [6.301, 9.554, 12.938], [5.732, 5.458, 18.056]]}, "structure_after_r2SCAN": {"cell_angstrom": [10.5, 10.5, 30.0], "elements": "O Si Si Si O O O Si O O O Si Si O Si O Si Si Si O Si O O Si O O O Si Si O O O O O Si O O Si O O Si O O O O Si O O Si O O O O Si O Si O O O Si Si O O Si O O O O O O O O Hf O O Hf O O O O Hf O O Hf Hf O Hf O O O Hf O Hf O O O O O Hf O Hf O O O Hf O O Hf O O Hf Hf O O Hf O O O O Hf Hf O O O O Hf O Hf O O Hf O O O Hf O O O Hf O Hf O O Hf Dy O O O Ra O Dy Ra O O O O Ra Dy Dy O O Ra", "tags": "111000111110010001101110010110011100010110000011001010110000011100100001212122111212211222111112212121112212111121222211221111222212112222221121111111111111111111", "positions_angstrom": [[10.106, 6.42, 11.837], [4.42, 4.1, 11.596], [6.663, 7.039, 9.394], [1.159, 3.825, 6.189], [6.919, 7.622, 6.204], [6.469, 1.469, 6.426], [10.341, 4.257, 10.158], [10.1, 4.797, 11.685], [9.934, 0.925, 13.135], [7.846, 0.664, 11.357], [4.183, 9.622, 11.291], [8.874, 3.632, 6.514], [10.361, 4.846, 8.69], [9.404, 9.048, 11.987], [3.841, 4.795, 5.993], [1.033, 4.197, 7.776], [7.846, 0.888, 7.103], [7.151, 1.327, 10.047], [4.037, 0.306, 10.12], [4.77, 3.497, 5.594], [7.348, 4.373, 10.858], [10.343, 0.705, 10.655], [5.123, 7.098, 13.2], [8.081, 8.376, 7.088], [1.217, 0.791, 8.426], [4.106, 2.804, 12.492], [1.856, 8.238, 7.606], [6.325, 7.919, 12.429], [0.754, 10.298, 9.662], [8.982, 2.022, 6.808], [10.392, 9.069, 9.058], [5.973, 4.486, 11.694], [6.112, 7.684, 10.783], [10.033, 7.627, 14.183], [2.26, 1.358, 7.323], [3.602, 4.779, 7.592], [3.718, 9.927, 8.816], [9.325, 0.163, 11.87], [2.317, 4.683, 5.4], [7.38, 2.928, 10.107], [3.581, 6.64, 13.237], [7.567, 8.204, 8.648], [1.594, 2.268, 6.174], [10.159, 4.002, 5.563], [4.715, 6.122, 5.671], [6.066, 3.047, 6.477], [3.531, 5.228, 12.372], [5.54, 1.006, 10.198], [0.318, 7.854, 8.082], [0.245, 6.421, 8.855], [1.674, 9.424, 10.713], [8.157, 9.908, 6.547], [2.656, 7.766, 12.519], [4.162, 3.597, 8.534], [0.593, 3.947, 12.584], [9.35, 7.576, 12.735], [7.372, 3.883, 5.952], [3.384, 2.216, 8.135], [7.768, 0.681, 8.689], [3.17, 9.232, 7.44], [5.41, 7.195, 6.681], [3.985, 4.006, 10.057], [7.429, 5.65, 9.843], [2.706, 9.274, 11.948], [5.585, 6.609, 8.196], [2.811, 0.039, 6.546], [2.913, 1.272, 10.685], [9.612, 7.793, 6.961], [8.996, 4.578, 7.837], [4.389, 8.449, 6.749], [5.712, 3.369, 8.049], [7.752, 7.212, 12.806], [3.582, 10.42, 23.849], [4.495, 8.693, 16.718], [5.055, 10.421, 22.464], [2.352, 0.087, 20.213], [2.29, 8.678, 24.221], [7.575, 6.92, 22.269], [6.503, 0.003, 18.484], [6.354, 2.98, 18.342], [-0.216, 1.61, 18.626], [7.578, 3.42, 22.27], [9.189, 10.188, 18.528], [3.583, 3.421, 23.851], [6.167, 5.174, 22.755], [1.79, 2.398, 14.449], [0.077, 5.111, 18.462], [5.05, 6.922, 22.461], [-0.516, 1.67, 24.272], [-0.517, 8.672, 24.274], [5.719, 2.324, 16.154], [0.204, 8.592, 16.857], [7.567, 3.306, 19.978], [8.814, 1.644, 20.1], [0.069, 5.248, 16.491], [2.329, 10.422, 22.263], [4.73, 8.67, 24.277], [1.418, 8.641, 20.482], [8.834, 3.42, 23.852], [2.913, 6.159, 14.633], [0.916, 5.175, 22.75], [1.032, 1.67, 20.633], [9.041, 8.688, 20.451], [7.352, 1.677, 15.372], [0.92, 1.673, 22.748], [-0.201, 6.924, 22.459], [4.145, 7.46, 19.436], [6.17, 1.671, 22.757], [4.017, 10.145, 19.286], [9.095, 3.785, 18.774], [5.28, 8.772, 18.42], [7.714, 7.103, 20.091], [5.054, 3.422, 22.464], [6.865, 5.2, 20.42], [0.919, 8.673, 22.747], [-0.196, 10.423, 22.458], [-0.519, 5.172, 24.274], [4.728, 5.172, 24.277], [-0.353, 1.485, 16.722], [2.273, 3.434, 20.181], [8.832, 6.922, 23.851], [7.581, 10.415, 22.271], [1.008, 5.124, 20.575], [3.501, 4.91, 19.774], [3.549, 1.883, 20.285], [7.846, 10.334, 20.104], [2.327, 3.423, 22.267], [8.837, 10.419, 23.85], [7.541, 5.174, 24.225], [7.544, 1.673, 24.226], [-0.014, 8.591, 18.863], [2.287, 5.177, 24.22], [6.454, 8.73, 20.612], [5.193, 4.084, 15.538], [6.168, 8.672, 22.754], [2.323, 6.931, 22.265], [-0.198, 3.424, 22.459], [2.291, 1.674, 24.22], [3.58, 6.923, 23.85], [4.731, 1.671, 24.277], [2.538, 6.703, 20.112], [1.473, 6.775, 18.407], [7.541, 8.671, 24.227], [5.077, 1.407, 19.082], [1.431, 1.817, 12.439], [2.641, 10.375, 13.133], [4.521, 1.505, 14.792], [6.373, 1.66, 20.663], [2.374, 10.712, 16.107], [1.195, 3.291, 18.497], [4.978, 0.634, 12.97], [8.474, 9.865, 15.897], [6.846, 7.436, 18.324], [9.42, 6.696, 19.01], [1.199, 0.027, 18.62], [4.148, 1.826, 17.396], [9.525, 3.204, 14.939], [0.953, 6.984, 15.714], [3.374, 3.757, 14.401], [8.533, 4.366, 11.963], [6.294, 9.418, 12.997], [5.125, 5.501, 17.759]]}, "notes_on_the_results": {"known_limit": "Where our DFT code holds a lanthanide's 4f shell in the core, it uses pslibrary's PAW files with an added f projector. That projector was set by agreement with VASP, so a repeat in VASP isn't wholly independent. "}, "run_times": ["melt and quench of 2 cells with the learned potential PET-MAD, 64 runs (162 atoms): 3,016 to 5,166 s each on 4 vCPUs (AMD EPYC, Intel Xeon).", "r²SCAN relaxation in our DFT code, 126 runs (162 atoms): 286 to 3,027 s each on 16 vCPUs (AMD EPYC, Intel Xeon).", "HSE06 single point in our DFT code, 4 runs (162 atoms): 567 to 840 s each on 16 vCPUs (AMD EPYC)."]}